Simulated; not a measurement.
{"formula": "SnGeF6", "space_group": "Fm-3m", "property": "infrared spectrum", "method": {"name": "r²SCAN, from the harmonic vibrations at Γ and the Born charges", "program": "dft", "known_error": "In our tests of r²SCAN on 200 measured infrared and Raman lines of 41 crystals, half of the frequencies were within 1.6% and nine in ten within 7%, soft ones worst, but no intensity was compared with a measurement."}, "notes": ["By symmetry, the optical modes are A1g + Eg + T2g, seen in Raman spectra alone; 3T1u, seen in infrared spectra alone; and T1g + T2u, seen in neither.", "Only a few kinds of bond are examined in naming a mode's motion, so it may also stretch others.", "The lines are at their harmonic, transverse frequencies, and a negative one is imaginary. Stability away from Γ wasn't calculated. Intensities are areas, averaged over directions and for a mole of the formula as it's written. A relative one has the largest as 100, and is null where symmetry forbids the line. Only the main shares of the kinetic energy are given.", "The values leave out spin–orbit coupling.", "The remaining notes are on the crystal's structure and ground state.", "The gap of a halide in r²SCAN is typically 25 to 35% too narrow, by our tests."], "caution": "Some of these results are doubtful; see the notes after them.", "values": {"infrared_active_lines": 3, "strongest_line_cm-1": null, "as_calculated_for_the_unstable_structure": {"strongest_line_cm-1": 527, "its_intensity_km_per_mol": 2396, "total_intensity_km_per_mol": 3246, "highest_polar_longitudinal_frequency_cm-1": 640, "lines": [{"frequency_cm-1": -42, "symmetry": "T1g", "relative_intensity": null, "raman_active": false, "kinetic_energy": "F 100%", "motion": "turns GeF₆ groups"}, {"frequency_cm-1": 100, "symmetry": "T1u", "relative_intensity": 30, "raman_active": false, "kinetic_energy": "Sn 58%, F 38%"}, {"frequency_cm-1": 180, "symmetry": "T2u", "relative_intensity": null, "raman_active": false, "kinetic_energy": "F 100%", "motion": "bends GeF₆ groups"}, {"frequency_cm-1": 289, "symmetry": "T2g", "relative_intensity": null, "raman_active": true, "kinetic_energy": "F 100%", "motion": "bends GeF₆ groups"}, {"frequency_cm-1": 319, "symmetry": "T1u", "relative_intensity": 5, "raman_active": false, "kinetic_energy": "F 54%, Ge 43%", "motion": "bends GeF₆ groups"}, {"frequency_cm-1": 450, "symmetry": "Eg", "relative_intensity": null, "raman_active": true, "kinetic_energy": "F 100%", "motion": "stretches Ge–F antisymmetrically"}, {"frequency_cm-1": 527, "symmetry": "T1u", "relative_intensity": 100, "raman_active": false, "kinetic_energy": "F 71%, Ge 28%", "motion": "stretches Ge–F antisymmetrically"}, {"frequency_cm-1": 622, "symmetry": "A1g", "relative_intensity": null, "raman_active": true, "kinetic_energy": "F 100%", "motion": "stretches Ge–F symmetrically"}]}}, "structure": {"cell": {"a": 8.378}, "sites": [["Sn", "4a", 0, 0, 0], ["Ge", "4b", 0.5, 0.5, 0.5], ["F", "24e", 0.2845, 0, 0]], "relaxed_in": "r²SCAN", "starting_structure": "a calculated one, made by putting other elements into a structure from the Materials Project or the Crystallography Open Database and relaxing it with the learned potential PET-OMat"}, "ground_state": {"method": "r²SCAN", "program": "dft", "energy_above_hull_meV_per_atom": 51, "magnetic_order": "none"}, "notes_on_the_results": {"notes": ["No line or strength counts as a value, since the structure is unstable.", "The Born charges, as means over directions and each element's atoms, are 3.22 for Sn, 4.36 for Ge and −1.26 for F. A line's dipole needn't follow from the mean Born charges, since their principal values run from −2.54 to −0.63 for F. A flat surface's strongest phonon polariton, at which the permittivity is −1, lies at 606 cm⁻¹.", "An imaginary frequency means that in r²SCAN the crystal would distort along that vibration. Moving the atoms along the vibration at 42i cm⁻¹ would lower the space group to I4/m, R-3 or C2/m, or further, depending on how its components are combined.", "The remaining notes are on the crystal's structure and ground state.", "The crystal lies 51 meV per atom above another structure of this formula, one from Alexandria in space group C2/c."]}, "run_times": {"this_property": ["r²SCAN DFPT Γ-point phonons, permittivity and Born charges with their ground state (8 atoms, 4×4×4 k-mesh, further k-points of its own for the field's response): 43 s on 4 vCPUs (Intel Xeon)."]}}